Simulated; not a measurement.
{"formula": "C15H11CrNO3", "space_group": "P-1", "property": "relaxed structure and formation energy", "method": {"name": "r²SCAN+rVV10", "program": "dft", "known_error": "On molecular and organic crystals with hydrogen in our tests, none with a Hubbard U, it put 14 formation energies 0.1 eV per atom below their measured enthalpies, and made volumes 5% too small, on average. Its competing phases and elements may have used any of our builds. Put on one zero, their energies agreed within 0.13 meV per atom in nine of ten, but about one magnetic run in fifty ended in another state."}, "notes": ["The hull is built from a list of measured and predicted phases of these elements, in the same method. Most of those were relaxed by a learned potential and then loosely by DFT, which in a few left the potential's cell as it was.", "In our tests the cohesive energies of 22 transition metals missed by 0.4 eV per atom on average, and a compound carries its elements' errors in proportion.", "The formation energy leaves out zero-point energy, which matters with so much hydrogen, and in our tests those of compounds rich in N–H bonds lay 0.06 to 0.19 eV per atom below their measured enthalpies.", "The cohesive energy is relative to free atoms, and not to free molecules.", "An organic compound can lie far above the hull and still keep, since its bonds change only over high barriers.", "The groups are judged by their atoms' distances, and leave out bonds to metals.", "A label such as H1 counts that element's sites, in the structure's order.", "Our list of phases has no other structure of this formula, so none was compared.", "In a crystal of molecules, the gap in r²SCAN+rVV10 was typically 35 to 45% narrower than by G₀W₀ in our tests."], "structure": {"cell": {"a": 8.361, "b": 8.712, "c": 9.027, "alpha": 96.9, "beta": 108.49, "gamma": 91.23}, "sites": [["N", "2i", 0.1534, 0.3235, 0.1308], ["H", "2i", 0.0604, 0.2781, 0.5543], ["H", "2i", 0.1169, 0.9748, 0.1431], ["H", "2i", 0.1164, 0.8539, 0.8823], ["H", "2i", 0.1114, 0.3699, 0.0293], ["H", "2i", 0.1432, 0.7575, 0.3025], ["H", "2i", 0.1148, 0.3732, 0.2194], ["H", "2i", 0.2981, 0.108, 0.5831], ["H", "2i", 0.3331, 0.2735, 0.9363], ["H", "2i", 0.3433, 0.2695, 0.4158], ["H", "2i", 0.3886, 0.8613, 0.5265], ["H", "2i", 0.3988, 0.8538, 1.0055], ["Cr", "2i", 0.4086, 0.6238, 0.7399], ["C", "2i", 0.0261, 0.9556, 0.2031], ["C", "2i", 0.0421, 0.8352, 0.2941], ["C", "2i", 0.0732, 0.1855, 0.6266], ["C", "2i", 0.1068, 0.9481, 0.8123], ["C", "2i", 0.2059, 0.089, 0.6416], ["C", "2i", 0.2258, 0.9705, 0.7365], ["C", "2i", 0.2549, 0.5509, 0.5522], ["C", "2i", 0.2577, 0.5586, 0.8274], ["C", "2i", 0.308, 0.2674, 0.1672], ["C", "2i", 0.3768, 0.8799, 0.764], ["C", "2i", 0.3911, 0.2411, 0.0525], ["C", "2i", 0.396, 0.2368, 0.3224], ["C", "2i", 0.4517, 0.8381, 0.6458], ["C", "2i", 0.4559, 0.8319, 0.9134], ["C", "2i", 0.4949, 0.5621, 0.254], ["O", "2i", 0.1561, 0.5218, 0.8821], ["O", "2i", 0.1517, 0.5011, 0.4338], ["O", "2i", 0.4315, 0.6797, 0.2506]], "relaxed_in": "r²SCAN+rVV10", "before_relaxation": {"source": "a measured one from the Crystallography Open Database", "space_group": "P-1", "cell": {"a": 8.423, "b": 8.838, "c": 9.176, "alpha": 96.81, "beta": 108.19, "gamma": 90.92}, "sites": [["N", "2i", 0.1584, 0.3265, 0.1347], ["H", "2i", 0.0627, 0.2624, 0.5679], ["H", "2i", 0.1076, 0.9751, 0.155], ["H", "2i", 0.1154, 0.8659, 0.872], ["H", "2i", 0.126, 0.364, 0.052], ["H", "2i", 0.131, 0.7726, 0.3017], ["H", "2i", 0.133, 0.375, 0.212], ["H", "2i", 0.2863, 0.104, 0.5947], ["H", "2i", 0.3444, 0.272, 0.9563], ["H", "2i", 0.3538, 0.2659, 0.4025], ["H", "2i", 0.3969, 0.8616, 0.5469], ["H", "2i", 0.4046, 0.8517, 0.9912], ["Cr", "2i", 0.4103, 0.6276, 0.7423], ["C", "2i", 0.0267, 0.9582, 0.2048], ["C", "2i", 0.0418, 0.839, 0.2932], ["C", "2i", 0.0742, 0.1827, 0.6309], ["C", "2i", 0.106, 0.9471, 0.8112], ["C", "2i", 0.2071, 0.0883, 0.6467], ["C", "2i", 0.2255, 0.9703, 0.7386], ["C", "2i", 0.2579, 0.5537, 0.5551], ["C", "2i", 0.2576, 0.5604, 0.8284], ["C", "2i", 0.312, 0.2687, 0.1692], ["C", "2i", 0.3765, 0.8797, 0.7656], ["C", "2i", 0.3929, 0.2407, 0.0554], ["C", "2i", 0.3983, 0.2366, 0.3208], ["C", "2i", 0.4506, 0.8383, 0.6486], ["C", "2i", 0.4555, 0.8328, 0.9124], ["C", "2i", 0.4932, 0.5593, 0.2517], ["O", "2i", 0.1568, 0.5213, 0.8797], ["O", "2i", 0.1584, 0.5043, 0.4396], ["O", "2i", 0.4324, 0.6753, 0.2488]]}}, "values": {"formation_energy_eV_per_atom": -0.192, "energy_above_hull_meV_per_atom": 268, "cohesive_energy_eV_per_atom": 5.3, "band_gap_eV": 3.02, "gap_is_direct": false, "least_direct_gap_eV": 3.04, "density_g_per_cm3": 1.64, "volume_Å3_per_atom": 9.96, "magnetic_order": "none", "covalent_groups_of_non_metals_per_formula_unit": {"C12H11N": 1, "CO": 3}, "dimensions_of_bonding": 0, "is_polar": false, "nearest_neighbours_Å": {"N–H": 1.01, "H–C": 1.08, "C–O": 1.16, "N–C": 1.35, "C–C": 1.39, "Cr–C": 1.8}, "neighbours": {"N": "2 H at 1.01 Å (115° apart) and 1 C at 1.35 Å", "H1, H2, H3, H5, H7, H8, H9, H10 and H11": "1 C at 1.08 Å", "H4 and H6": "1 N at 1.01 Å, facing 1 O at 2.04 to 2.09 Å (N–H···O 149 to 154°)", "Cr": "9 C (3 at 1.80 to 1.82 and 6 at 2.19 to 2.38 Å)", "C1, C2, C3, C4 and C5": "1 H at 1.08 Å and 2 C at 1.39 to 1.40 Å (C–C–C 120 to 121°)", "C6": "3 C (2 at 1.40 and 1 at 1.47 Å)", "C7, C8 and C15": "1 O at 1.16 to 1.17 Å and 1 Cr at 1.80 to 1.82 Å (O–C–Cr 177 to 179°)", "C9": "1 N at 1.35 Å, 2 C at 1.42 Å and 1 Cr at 2.38 Å", "C10": "3 C (2 at 1.42 and 1 at 1.47 Å) and 1 Cr at 2.25 Å", "C11, C12, C13 and C14": "1 H at 1.08 Å, 2 C at 1.40 to 1.42 Å (C–C–C 121 to 122°) and 1 Cr at 2.19 to 2.26 Å", "O1, O2 and O3": "1 C at 1.16 to 1.17 Å"}, "lowest_mixture_of_other_formulas": [{"formula": "C", "share_of_atoms": 0.444}, {"formula": "NH3·H2O", "space_group": "Pbca", "share_of_atoms": 0.226, "formation_energy_eV_per_atom": -0.675}, {"formula": "CH4", "space_group": "I-43m", "share_of_atoms": 0.202, "formation_energy_eV_per_atom": -0.258, "structure_is_from": "the Materials Project"}, {"formula": "CrO(OH)", "space_group": "Pmn2_1", "share_of_atoms": 0.129, "formation_energy_eV_per_atom": -1.982, "structure_is_from": "the Materials Project"}], "energy_above_that_mixture_meV_per_atom": 268}, "measured": ["Measured at 100 K: a = 8.423 Å, b = 8.838 Å, c = 9.176 Å, α = 96.81°, β = 108.19° and γ = 90.92° (Czerwinski et al., Dalton transactions, 2011; COD 7016908). The relaxed volume is 4.0% smaller. In the measured cell, the relaxed fractional coordinates put every atom but H within 0.07 Å of its measured place, and every H within 0.22 Å. A measured place of H is often rough, above all where it was found with X-rays, which hardly see H and put it too near the atom that it is bonded to."], "notes_on_the_results": {"notes": ["DFT reaches this structure both by itself and after a learned potential has taken the relaxation's first steps. No distortion of lower symmetry was looked for, except any that an order of spins or orbitals brings, so the crystal may be unstable against one.", "The strongest bonds, judged by their lengths, form separate CrC₁₅O₃NH₁₁ groups, and the shortest contact between those is H–O at 2.04 Å. Between atoms other than H it is N–O at 2.92 Å.", "The formation energy is relative to N₂ molecules, H₂ molecules, antiferromagnetic bcc Cr, graphite and O₂ molecules.", "No moments survive from a start with parallel spins.", "The band gap is indirect, from the zone-boundary point k = (0.5, 0, 0) to a point near k = (0.31, 0.21, 0.33). At their nearest, the two edges' k-points lie 0.30 Å⁻¹ apart. The least direct gap lies at a point near k = (0.33, 0.13, 0.23). Here k is in the reciprocal axes of the conventional cell."]}, "run_times": {"relaxation_and_ground_state": ["The learned potential PET-OMat, first guess at the structure, which DFT may not use (62 atoms): 43 s on 4 vCPUs (AMD EPYC).", "r²SCAN+rVV10 single point, 2 runs (62 atoms, 18 k-points, spin-polarised): 19 to 22 s each on 16 vCPUs (Intel Xeon).", "r²SCAN+rVV10 relaxation, 4 runs (62 atoms): from 10 s (18 k-points, 2 steps) to 70 s (12 k-points, 10 steps) on 16 vCPUs, summing to 2.8 min.", "r²SCAN+rVV10 single point with band energies, 3 runs (62 atoms, 18 k-points): from 17 s (bands at 37 k-points) to 52 s (bands at 78 k-points) on 16 vCPUs, summing to 89 s.", "Together these used 82 vCPU-minutes."]}}